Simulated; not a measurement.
{"formula": "BaHf(BO3)2", "space_group": "R-3c", "property": "point defect", "of": {"defect": "Nb on Hf's site"}, "method": {"name": "r²SCAN supercell at one k-point, searched from several starting structures in PBEsol, corrected for its size, and set against HSE06's band edges", "program": "VASP 6.6.1, with our DFT code for the band edges and the permittivity, and pydefect 0.10.1 for the correction", "known_error": "Twenty donors' levels were 0.15 eV from measured ones on average, but the seven deeper than 0.1 eV were 0.4 off and the worst 1.4; formation energies were 0.5 eV off for Schottky and Frenkel pairs, nearly all in halides, and a like calculation of neutral oxygen vacancies was 0.8 eV off."}, "notes": ["Charges from +1 to −3 were calculated, in a supercell of 80 atoms whose images lie 10.3 Å apart. There, at one mean-value k-point, away from Γ, VASP relaxed 21 defect structures with PBEsol, and then, with r²SCAN, the best at each charge that the defect held. A relaxation stops, often at its first step in the second functional, once it is predicted to gain under 4 meV more in the first or 8 meV in the second, and that gain is counted. One that runs out of steps may have up to 50 meV left. The size correction (after Kumagai and Oba) uses a static permittivity of 11.3 to 12.9 by axis.", "The band edges are HSE06's, by our DFT code, 6.6 eV apart. Aligned by the mean electrostatic potential, HSE06's valence-band top lies 0.81 eV below r²SCAN's, and its conduction-band bottom 0.39 eV above r²SCAN's, whose gap is 5.40 eV with the supercell's settings. These values leave out spin–orbit coupling, which narrows the ground state's gap by 0.02 eV. Unless it is said below, a deep level stays put while those edges move, so its depth changes by that edge's shift.", "Each charge's spin was chosen at a k-point that splits degenerate levels, and in PBEsol unless another came close there, so a higher one may be the true one. Only the nearest neighbours are listed, so longer bonds may be left out.", "The remaining notes are on the crystal's structure and ground state.", "The gap in r²SCAN is typically 20 to 30% too narrow, by our tests."], "caution": "Some of these results are doubtful; see the notes after them.", "structure": {"cell": {"a": 5.155, "c": 33.952}, "sites": [["Ba", "6a", 0, 0, 0.25], ["Hf", "6b", 0, 0, 0], ["B", "12c", 0, 0, 0.1312], ["O", "36f", 0.0334, 0.4593, 0.2971]], "relaxed_in": "r²SCAN", "starting_structure": "a measured one from the Crystallography Open Database"}, "values": {"stable_charges": null, "transition_levels": null}, "ground_state": {"method": "r²SCAN", "program": "our DFT code", "energy_above_hull_meV_per_atom": 0, "magnetic_order": "none"}, "notes_on_the_results": {"notes": ["The defect's levels aren't settled, since at a charge of −2 a run didn't finish or didn't settle.", "The study goes on without counting those runs of the defect, so none of the numbers below is settled. As the Fermi level rises through the gap, the defect's charge goes from +1 to 0, then −1, then −3. (+1/0) lies 3.74 eV above the valence-band top and 2.86 eV below the conduction-band bottom. (0/−1) lies 4.85 eV above the valence-band top and 1.75 eV below the conduction-band bottom. (−1/−3) lies 5.83 eV above the valence-band top and 0.77 eV below the conduction-band bottom. It takes more than one electron at once, but there the charge −2 lies 0.09 eV higher, so near that a negative U isn't shown. A missing state could only deepen the donor level.", "At a charge of +1, it has 6 O at 2.00 Å, where Hf had 6 O at 2.07 Å. At a charge of 0, with one unpaired electron and 94% of the atoms' spin on one Nb, it has 6 O at 2.06 Å, where Hf had 6 O at 2.07 Å. At a charge of −1, with two unpaired electrons and 93% of the atoms' spin on one Nb, it has 6 O at 2.12 to 2.21 Å, where Hf had 6 O at 2.07 Å. At a charge of −3, with two unpaired electrons and 88% of the atoms' spin on one Nb, it has 6 O at 2.17 to 2.36 Å and 1 B at 2.41 Å, where Hf had 6 O at 2.07 Å, and lies 0.4 Å off the site, and 2 O atoms have moved 0.6 to 0.7 Å off their sites.", "Formation energy, not settled: 0.81 eV with the Fermi level in mid-gap (−2.49 eV at the valence-band top and −2.03 eV at the conduction-band bottom), under the conditions of growth that favour the defect most, with chemical potentials, counted from the elements at 0 K, of −0.85 eV for Nb and −3.97 eV for Hf, in equilibrium with solid BaB₄O₇ from the Materials Project, solid NbB from the Materials Project, solid BaNb₂O₆ from the Materials Project and solid Ba₉Nb₁₀O₃₀ from the Materials Project. Where the energy is below zero, the defect would form until it had moved the Fermi level.", "At a charge of 0 the defect can capture a hole from the valence-band top, which frees 3.74 eV. Its luminescence isn't settled, since its levels aren't, so these numbers are only for information. The atoms then move, by 2.2 amu^½ Å in mass-weighted distance, and give 0.99 eV to phonons, so the emission peaks at 2.75 eV. Of that relaxation, 0.43 eV is the correction for the cell's size, mostly for the ions' polarisation beyond it. The motion and its forces are only those within the cell. By the forces that set off that motion, the phonons' mean energy is 112 meV, and so the Huang–Rhys factor is 8.9. That makes the band 0.78 eV wide at half its height in the cold, and 0.79 eV at 300 K. The two states' parabolas cross 1.9 eV up, which is the classical barrier to capture without light. Any error in HSE06's gap passes into these energies.", "At a charge of −2 at least one starting structure didn't settle, or rearranged the whole cell, and is left out. Where Nb has a partly filled d or f shell, its levels are less sure, since r²SCAN misplaces such a shell.", "The remaining notes are on the crystal's structure and ground state.", "The crystal's relaxation began in space group R3c with 20 atoms in the primitive cell, and ended within 0.03 Å of the higher symmetry of space group R-3c."]}, "run_times": {"this_property": ["Our DFT code, r²SCAN single point, 2 runs (20 atoms): 16 s (49 k-points) and 29 s (196 k-points) on 4 vCPUs (Intel Xeon).", "Our DFT code, HSE06 single point with band energies (20 atoms, 25 k-points, bands at 1 k-point): 49 s on 16 vCPUs (AMD EPYC).", "Our DFT code, r²SCAN single point with band energies (20 atoms, 100 k-points, bands at 4 k-points): 16 s on 4 vCPUs (AMD EPYC).", "Our DFT code, r²SCAN DFPT Γ-point phonons, permittivity and Born charges with their ground state (20 atoms, 49 k-points, further k-points of its own for the field's response): 3.3 min on 4 vCPUs (Intel Xeon 6975P-C).", "pydefect, finite-size charge corrections, 24 runs: 2 to 3 s each on 4 vCPUs, summing to 59 s.", "Its runs, timed or not, include those on the perfect crystal, and any on an element, but not those behind its hull of competing phases."]}}